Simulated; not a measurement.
{"defect": "B in place of Si", "passivant": "H", "place": "7.8 Å into the Si from interface 1, Si(001) under SiO₂", "stack": "SiO₂ on Si(001)", "series": ["H beside B on the Si site of Si in a stack of SiO₂ on Si(001), by its depth at interface 1, Si(001) under SiO₂"], "model": "The clean cell has 258 atoms and is 12.2 × 12.2 Å in the plane. It repeats 18 Å of Si and 12 Å of amorphous SiO₂, with no vacuum. In the plane the Si has r²SCAN's lattice constant (a = 5.444 Å). The film is one small, fully bonded network of about 2.3 g/cm³, which stands in for the glass. The channel's atoms with one, two and three bonds to O number 2, 6 and 2 at interface 1, and 4, 5 and 2 at interface 2. The cell is one of 48 networks that were annealed by switching bonds under a model of springs, with six H atoms on chosen sorts of site. The learned potential PET-MAD relaxed the lowest, and r²SCAN chose among eight for a low energy, a clean gap, a small field in the channel and a usual density. The cell was aged until 47 anneals and pushes with PET-MAD proposed nothing that r²SCAN put 0.01 eV lower. r²SCAN then relaxed its atoms and its period. A real interface has many local structures, and this is only one.", "method": "Plane-wave PAW DFT in our DFT code, with waves that fade out about a cutoff of 510 eV and end at 561, the one k-point (¼, ¼, ¼) and 0.01 eV of Gaussian smearing. The meta-GGA r²SCAN and the screened hybrid HSE06 each relaxed all the atoms, at a fixed lattice. The learned potential PET-MAD, which knows no charge, relaxed 46 starts of the bare defect and 74 with the passivant, and proposed their forms. Rough neutral single points, and then the relaxed states' orbitals, suggested which charges could be stable with the Fermi level between about -0.3 and 1.4 eV on HSE06's scale below. No charge past ±4 was tried, nor past ±2 in a cell that differs from the clean one only by an O atom or an added H. r²SCAN relaxed the likeliest forms, and any that were built by rule, with the charge +1, 0 or −1 when bare and 0, −1 or −2 with the passivant. In each charge that the bare defect or the passivated one held, it also relaxed any new form among the lowest two that another learned potential found from those forms and 32 or more distortions. For the bare and the passivated defect that search had two rounds, whose starts and forms are counted together, repeats included. The second had more and other distortions, and handed up to twice as many forms to r²SCAN. HSE06 relaxed the lowest of them, and further starts. Each charge's lowest state was then solved again with a free spin and a search for lower electronic states. A charge counts only if it stays at the defect, and its periodic images are removed by this study's own solution of Komsa and Pasquarello's model for layered dielectrics. The single points are only of the charges that HSE06 holds. So small a cell can't show a shallow level. A layer's band edges are calculated apart, in the same functional on a k-mesh, and lined up by the potential at its inner atoms. They are the bulk material's, and lack a thin layer's confinement, though a monolayer's are those of the lone sheet. A crystal's have r²SCAN's shift from spin–orbit coupling, which nothing else has, and a glass's lie in the tails of its bands. No energy has vibrations or temperature.", "known_errors": "Against 10 measured activation energies of H₂'s reaction with dangling bonds and of the H's loss, with zero-point terms, HSE06 was 0.35 eV off on average (16% of their size). That missed our marks, but beat predicting no change between like cases. The others' mean misses were: HISS 0.36 eV (17%), r²SCAN 0.39 eV (18%). At the Si and Ge of a channel, its barriers counted from H₂ in the gas were on average 0.33 eV too low (21%), and its energies to free an H atom 0.48 eV too high (18%). Some of the measured barriers count from H₂ dissolved in the oxide, which could move that first error by 0.1 eV (6%) either way. Those are all in Si, SiGe, SiC or SiO₂, and no other material's, passivant's or step's energy was checked. r²SCAN's anharmonic X–H stretches were on average 2.6% from 12 measured ones, some of them on free surfaces. That failed our check, as it did no better between like cases than predicting no change. Against 10 measured levels of dangling bonds at Si and SiC under SiO₂, HSE06 was 0.58 eV off on average (28% of the gap). That failed our check, as it did no better between like cases than predicting no change. On Si its +1/0 levels were on average 0.31 eV too low (28%), and its 0/−1 levels 0.13 eV too high (12%). On SiC those of a C adatom over a second-layer C, which may not be the measured centre, were 2.01 eV too high (62%). Against 46 measured levels of main-group defects in bulk crystals, placed in the middle of such stacks' channels, HSE06 gave a value for 43, and was 0.13 eV off on average (7% of the gap). That missed our marks, but beat predicting no change between like cases. Against 24 measured levels of transition metals placed likewise, HSE06 was 0.18 eV off on average (13% of the gap). That passed our check. Against 9 measured levels in insulators, which are less surely assigned, HSE06 gave a value for 7, and was 0.54 eV off on average (8% of the insulator's calculated gap), mostly too low. That missed our marks, but beat predicting no change between like cases. Against 36 measured valence offsets at insulators, HSE06 was 0.73 eV off on average (36% of their size), mostly too low. That missed our marks, but beat predicting no change between like cases. HSE06's isotropic hyperfine couplings were a median of 22% from 9 measured ones. That missed our marks, but beat predicting no change between like cases. This stack's HSE06 barrier for holes from Si into amorphous SiO₂, as a mean over its interfaces, is 0.74 eV (17%) under the median of 4 laboratories' measurements. This stack's HSE06 barrier for electrons from the valence edge of Si into amorphous SiO₂, as a mean over its interfaces, is 0.49 eV (12%) under the median of 2 laboratories' measurements. A 4×4 k-mesh moved r²SCAN's formation energies of seven defects by up to 0.03 eV (about 1%) in a stack on Si that is 12 Å wide, and a Si vacancy's by 0.18 eV (about 5%) in one of 11 Å. The search for forms had one round unless the method says two, and it can miss a lower one, above all in a glass. After one round, a harder search put some charge over 0.1 eV lower in r²SCAN in 18 of 70 random defects, by 0.55 eV on average (19% of those formation energies) and up to 1.3. After two, a third round did so in 8 of 50 others, by 0.47 eV on average (23% of those formation energies) and up to 1.0. A state with fewer than two unpaired electrons had our DFT code's light search for lower electronic states, and its standard one lowered none of 180 such states. In 139 defects, VASP's r²SCAN levels on the same structures differed by 0.02 eV on average (0.8% of the first layer's HSE06 gap). In 73 cases drawn at random, a wider search from another seed found a passivated form over 0.1 eV lower in r²SCAN for 21, by up to 3.44 eV (74% of its binding energy). In 69 cases, VASP's r²SCAN binding energy on the same structures differed by 0.03 eV on average (0.5%).", "notes": ["In HSE06's charge −2 the passivant isn't bonded to B259, as it is in the rest. A level between the two sorts moves the passivant, which may have a barrier.", "The lone interstitial: In HSE06's charge +1 it brings the new bonds Si79–H259 and Si81–H259. In HSE06's charge −1 it brings the new bond Si79–H259.", "Bare: Other charges were tried only in r²SCAN, which gave none that HSE06 took up. This cell can't show a shallow level.", "With the passivant: At a level outside the gap of Si, one of the two charges would in time give its carrier to those bands. It stays at the defect here, since this thin cell's gap is wider or its own atoms hold it.", "The interstitial H that some binding energies count from isn't at the named place in every charge. In HSE06 its charge −1 lies 8.9 Å into the Si."], "conventions": "Edges, levels and orbitals count from each functional's own valence edge of Si, where that layer comes nearest to the bare defect, though a lone interstitial inside that layer counts from the edge at its own place. A built-in field makes that edge vary with depth, which moves any energy that changes the charge. A binding energy is what it takes to remove the passivant, and a reaction energy is negative where passivation gives energy off. An energy at an edge or at mid-gap has the Fermi level there in Si, and each defect in its lowest held charge. Atoms keep their numbers in the clean stack, added ones follow those, and z runs across the layers. Each near atom is at its periodic image nearest the defect, so a bond may cross the cell's edge. An IAO charge is an atom's charge in our DFT code's intrinsic atomic orbitals.", "band_edges_eV": {"HSE06": {"Si": {"valence": 0.0, "conduction": 1.13}, "amorphous SiO₂": {"valence": -3.62, "conduction": 3.85}}, "HISS": {"Si": {"valence": 0.0, "conduction": 1.41}, "amorphous SiO₂": {"valence": -4.12, "conduction": 4.42}}, "TASK": {"Si": {"valence": 0.0, "conduction": 1.0}, "amorphous SiO₂": {"valence": -3.42, "conduction": 5.08}}, "r²SCAN": {"Si": {"valence": 0.0, "conduction": 0.76}, "amorphous SiO₂": {"valence": -3.03, "conduction": 3.33}}, "G₀W₀ from HSE06, in the bulk crystal, on HSE06's scale, with no like correction to the defect's levels": {"known_error": "G₀W₀'s edges aren't shown to be better than the hybrids'. It has no vertex terms or vibrations, its gap of Si is 1.41 eV, or 26% over the 1.12 measured at room temperature, and a start from r²SCAN made seven crystals' gaps 6 to 15% narrower.", "Si": {"valence": -0.55, "conduction": 0.86}}}, "binding_energy_eV": {"against a free H atom": {"with both in charge −1": {"HSE06": 0.98, "HISS": 0.96, "r²SCAN": 1.17}, "at the valence edge": {"HSE06": 2.32, "HISS": 2.6, "r²SCAN": 2.19}, "at mid-gap": {"HSE06": 1.76, "HISS": 1.9, "r²SCAN": 1.81}, "at the conduction edge": {"HSE06": 1.19, "HISS": 1.2, "r²SCAN": 1.44}}, "against interstitial H, as found at one place 7.1 Å into the Si": {"at the valence edge, where HSE06 gives that the charge +1": {"HSE06": 0.91, "r²SCAN": 0.91}, "at mid-gap, where HSE06 gives that the charge +1": {"HSE06": 0.91, "r²SCAN": 0.91}, "at the conduction edge, where HSE06 gives that the charge −1": {"HSE06": 0.25, "r²SCAN": 0.54}}}, "reaction_energy_at_mid-gap_eV": {"exchanging atoms with H₂ molecules": {"HSE06": 0.51, "HISS": 0.36, "r²SCAN": 0.52}}, "effect on the gap of Si": {"bare, it has the charge −1 across the gap, as a fixed charge or an ionised acceptor; with the passivant, it is neutral across the gap": ["HSE06", "HISS", "TASK", "r²SCAN"]}, "lowest_held_charges_as_the_Fermi_level_rises_through_that_gap": {"bare": {"HSE06": ["−1"], "HISS": ["−1"], "TASK": ["−1"], "r²SCAN": ["−1"]}, "passivated": {"HSE06": ["0"], "HISS": ["0"], "TASK": ["0"], "r²SCAN": ["0"]}}, "charge_transition_levels_eV": {"bare": "No deep level was found.", "passivated": {"0/−1": {"HSE06": 1.34, "HISS": 1.65, "TASK": 1.2, "r²SCAN": 1.02}, "−1/−2": {"HSE06": 1.46, "HISS": 1.85, "TASK": 1.45, "r²SCAN": 1.32}}}, "agreement_of_the_functionals": {"spread_of_the_binding_energy_at_mid-gap": "0.14 eV, or 8% of HSE06's binding energy", "all_give_the_reaction_with_the_elements_one_sign": true}, "bare_at_mid-gap_in_HSE06": [{"charge": "−1", "net_spin_moment_mu_B": 0, "atoms": [{"atom": "B259", "bonds_angstrom": {"Si89": 2.081, "Si70": 2.083, "Si69": 2.083, "Si81": 2.088}, "bond_angles_degrees": [108.5, 108.9, 109.5, 109.9, 110.0, 110.0], "iao_charge": -0.79}], "new_bonds_angstrom": {"Si69–B259": 2.08, "Si70–B259": 2.08, "Si81–B259": 2.09, "Si89–B259": 2.08}, "largest_move_of_a_host_atom_angstrom": {"within 5 Å": 0.28, "beyond": 0.06}, "included_correction_for_periodic_images_eV": 0.06}], "passivated_in_HSE06": [{"charge": "0", "net_spin_moment_mu_B": 0, "atoms": [{"atom": "B259", "bonds_angstrom": {"H260": 1.342, "Si69": 2.067, "Si89": 2.068, "Si70": 2.072}, "bond_angles_degrees": [100.3, 101.4, 107.2, 114.5, 115.1, 115.7], "iao_charge": -0.6}, {"atom": "H260", "bonds_angstrom": {"B259": 1.342, "Si81": 1.617}, "bond_angles_degrees": [172.3], "iao_charge": -0.03}], "new_bonds_angstrom": {"Si69–B259": 2.07, "Si70–B259": 2.07, "Si81–H260": 1.62, "Si89–B259": 2.07, "B259–H260": 1.34}, "largest_move_of_a_host_atom_angstrom": {"within 5 Å": 0.27, "beyond": 0.06}, "included_correction_for_periodic_images_eV": 0.0, "near_atoms_angstrom": {"B259": [-0.51, -0.13, -0.41], "H260": [0.51, 0.13, 0.41], "Si81": [1.79, 0.61, 1.28], "Si89": [-1.98, -0.61, 0.96], "Si70": [0.22, -1.73, -1.5], "Si69": [-0.88, 1.6, -1.49], "Si91": [0.98, 2.41, 2.5], "Si74": [3.43, 1.19, -0.26], "Si93": [2.24, -1.29, 2.59], "Si99": [-1.47, -2.4, 2.41], "Si72": [0.91, -3.61, -0.24], "Si53": [2.09, -1.27, -2.92], "Si80": [-1.51, 3.49, -0.22], "Si98": [-2.67, 1.09, 2.51], "Si51": [0.9, 2.35, -2.89], "Si78": [-3.91, -1.29, -0.24], "Si59": [-1.5, -2.5, -2.92], "Si58": [-2.72, 1.15, -2.9], "Si110": [0.33, -1.84, 3.86]}}, {"charge": "−1", "net_spin_moment_mu_B": 1, "atoms": [{"atom": "B259", "bonds_angstrom": {"H260": 1.288, "Si70": 2.049, "Si81": 2.05, "Si89": 2.051}, "bond_angles_degrees": [101.5, 102.7, 104.7, 114.8, 114.8, 115.7], "iao_charge": -0.73}, {"atom": "H260", "bonds_angstrom": {"B259": 1.288, "Si69": 1.79}, "bond_angles_degrees": [173.8], "iao_charge": 0.01}, {"atom": "Si69", "bonds_angstrom": {"H260": 1.79, "Si80": 2.3, "Si58": 2.306, "Si51": 2.316}, "bond_angles_degrees": [98.6, 101.2, 104.1, 115.0, 116.6, 117.1], "iao_charge": 0.04, "iao_charge_in_the_clean_stack": 0.0}], "new_bonds_angstrom": {"Si69–H260": 1.79, "Si70–B259": 2.05, "Si81–B259": 2.05, "Si89–B259": 2.05, "B259–H260": 1.29}, "largest_move_of_a_host_atom_angstrom": {"within 5 Å": 0.36, "beyond": 0.07}, "hirshfeld_spins": {"Si69": 0.26, "B259": 0.1}, "hyperfine_couplings_MHz": [{"atom": "Si69", "isotope": "Si-29", "isotropic": -152.5, "principal_values": [-229.2, -114.2, -114.0]}, {"atom": "B259", "isotope": "B-11", "isotropic": 77.7, "principal_values": [69.3, 69.4, 94.4]}, {"atom": "H260", "isotope": "H-1", "isotropic": -16.0, "principal_values": [-31.3, -31.1, 14.4]}, {"atom": "Si58", "isotope": "Si-29", "isotropic": 13.5, "principal_values": [12.5, 13.0, 14.8]}], "localised_orbitals": [{"eV": 1.22, "spin": "up", "filling": 1.0, "share_on_the_near_atoms": 0.57, "largest_shares": {"Si69": 0.22, "B259": 0.08, "H260": 0.08}}], "included_correction_for_periodic_images_eV": 0.06}, {"charge": "−2", "net_spin_moment_mu_B": 0, "atoms": [{"atom": "B259", "bonds_angstrom": {"Si89": 2.056, "Si70": 2.057, "Si69": 2.076, "Si81": 2.081}, "bond_angles_degrees": [97.0, 110.7, 111.6, 111.7, 111.8, 113.3], "iao_charge": -0.82}, {"atom": "H260", "bonds_angstrom": {"Si69": 1.688}, "iao_charge": -0.23}], "new_bonds_angstrom": {"Si69–B259": 2.08, "Si69–H260": 1.69, "Si70–B259": 2.06, "Si81–B259": 2.08, "Si89–B259": 2.06}, "largest_move_of_a_host_atom_angstrom": {"within 5 Å": 0.51, "beyond": 0.1}, "localised_orbitals": [{"eV": 0.7, "spin": "both", "filling": 1.0, "share_on_the_near_atoms": 0.6, "largest_shares": {"Si58": 0.18, "H260": 0.14, "Si69": 0.07, "Si80": 0.04}}], "included_correction_for_periodic_images_eV": 0.24}], "hydrogen's_vibrations_in_r²SCAN": {"charge": "0", "harmonic_modes_of_its_H_with_all_other_atoms_held_per_cm": [414, 437, 1921], "their_zero_point_energy_eV": {"H": 0.172, "D": 0.122}}, "higher_forms_with_the_passivant": {"charge 0": {"r²SCAN": [{"eV_higher": 0.39, "net_spin_moment_mu_B": 0, "new_bonds_angstrom": {"Si69–B259": 2.03, "Si69–H260": 1.61, "Si70–B259": 2.1, "Si80–H260": 1.57, "Si81–B259": 2.1, "Si89–B259": 2.09}, "broken_bonds_angstrom": {"Si69–Si80": 3.16}}]}, "charge −1": {"r²SCAN": [{"eV_higher": 0.71, "net_spin_moment_mu_B": 1, "new_bonds_angstrom": {"Si69–B259": 2.09, "Si69–H260": 1.62, "Si70–B259": 2.07, "Si81–B259": 2.09, "Si89–B259": 2.07}}]}}, "run_times": ["r²SCAN relaxation in our DFT code, 54 runs (258 to 259 atoms): 63 to 877 s each on 16 vCPUs (AMD EPYC, Intel Xeon, Intel Xeon 6975P-C).", "search of the defect's forms with the learned potential PET-MAD, 6 runs (258 to 259 atoms): 252 to 495 s each on 16 vCPUs (AMD EPYC, Intel Xeon).", "r²SCAN single point with a search for lower states in our DFT code, 8 runs (258 to 259 atoms): 106 to 345 s each on 16 vCPUs (AMD EPYC, Intel Xeon).", "r²SCAN rough single points on the proposed forms in our DFT code, 10 runs (258 to 259 atoms): 17 to 157 s each on 16 vCPUs (AMD EPYC, Intel Xeon, Intel Xeon 6975P-C).", "relaxations with a learned potential, and not DFT, 14 runs (258 to 259 atoms): 4 to 11 s each on one shared H100.", "HSE06 relaxation in our DFT code (258 atoms): 20 s on one H100.", "HSE06 single point with a search for lower states in our DFT code, 4 runs (258 to 259 atoms): 34 to 40 s each on one H200.", "HSE06 relaxation in our DFT code, 5 runs (258 to 259 atoms): 309 to 2,032 s each on 16 vCPUs (AMD EPYC, Intel Xeon).", "HSE06 single point with a search for lower states in our DFT code, 4 runs (258 to 259 atoms): 564 to 1,416 s each on 32 vCPUs (AMD EPYC, Intel Xeon).", "HISS single point with a search for lower states in our DFT code, 4 runs (258 to 259 atoms): 669 to 1,075 s each on 32 vCPUs (AMD EPYC, AMD EPYC 9755, Intel Xeon).", "HISS single point with a search for lower states in our DFT code (258 atoms): 60 s on one H200.", "TASK single point with a search for lower states in our DFT code, 5 runs (258 to 259 atoms): 103 to 287 s each on 16 vCPUs (AMD EPYC, Intel Xeon).", "r²SCAN displacements of hydrogen in our DFT code (259 atoms): 183 s on 16 vCPUs (AMD EPYC).", "r²SCAN relaxation in our DFT code, 2 runs (259 atoms): 13 to 16 s each on one H200.", "HSE06 relaxation in our DFT code, 4 runs (259 atoms): 19 to 38 s each on one H200."]}